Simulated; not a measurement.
{"material": "amorphous Ni₇₆P₂₄", "nominal_atomic_percent": {"Ni": 76.0, "P": 24.0}, "how_its_cells_were_made": "The learned potential PET-MAD-S 1.6 cooled 6 melts of about 100 atoms (starting temperature 1600 to 1800 K) at 17 to 20 K/ps, with its pressure corrected to DFT's, to 45% of their starting temperature, and then to 300 K in a few ps. VASP, in r²SCAN at one k-point, with collinear spin from a ferromagnetic start, then relaxed each glass's atoms and volume at 0 K. So fast a quench leaves more disorder than a real glass has, and the composition may really crystallise or unmix.", "cell": "Number 3 of 6. One cell's values scatter about the glass's.", "atoms_in_the_cell": {"Ni": 76, "P": 24}, "structure": {"method": "A learned potential's quench, relaxed in r²SCAN by VASP.", "cubic_cell_side_angstrom": 10.272, "positions_angstrom": {"Ni": [[7.64, 9.64, 5.67], [0.19, 5.9, 5.68], [2.98, 4.8, 6.58], [8.07, 2.64, 0.81], [0.44, 6.81, 3.41], [0.77, 2.25, 1.02], [5.52, 5.6, 1.34], [3.1, 7.22, 2.91], [0.8, 6.06, 9.73], [5.28, 0.47, 5.67], [9.21, 8.09, 10.17], [6.96, 2.5, 5.5], [7.25, 6.81, 2.35], [9.21, 3.45, 5.15], [4.27, 6.37, 5.07], [4.05, 4.71, 3.07], [5.0, 6.0, 7.41], [10.25, 8.39, 5.5], [3.6, 4.05, 0.86], [4.85, 3.67, 8.65], [6.85, 7.19, 9.98], [5.06, 2.45, 3.93], [3.46, 2.38, 6.88], [7.67, 8.81, 8.14], [0.42, 1.46, 9.07], [9.28, 6.07, 1.22], [1.98, 0.15, 0.33], [1.94, 9.43, 6.29], [3.82, 8.91, 4.72], [1.26, 7.86, 1.23], [1.82, 8.23, 8.93], [1.62, 5.33, 1.83], [9.74, 2.21, 7.02], [3.37, 6.53, 0.55], [0.51, 0.72, 5.2], [7.69, 1.0, 7.4], [2.91, 7.24, 6.89], [2.99, 5.19, 8.92], [9.13, 9.91, 3.68], [9.87, 7.32, 7.8], [1.97, 3.13, 3.09], [7.2, 3.56, 7.73], [8.42, 7.77, 4.11], [7.62, 9.13, 1.65], [5.24, 4.1, 5.98], [3.69, 1.71, 1.96], [6.33, 4.65, 3.72], [5.59, 10.19, 8.03], [7.11, 4.69, 9.93], [9.95, 9.89, 7.42], [7.39, 6.23, 7.59], [9.92, 1.9, 3.24], [6.46, 1.79, 9.39], [9.37, 4.72, 7.46], [3.27, 9.62, 2.34], [5.84, 3.23, 1.77], [9.68, 4.02, 9.82], [1.23, 9.26, 3.58], [2.75, 2.32, 9.53], [5.8, 8.19, 6.51], [7.03, 0.84, 3.74], [6.12, 0.82, 1.51], [2.94, 1.11, 4.39], [6.14, 8.72, 3.8], [4.46, 0.1, 10.21], [6.71, 6.51, 5.18], [2.19, 5.35, 4.37], [9.73, 3.95, 2.02], [8.63, 5.37, 3.8], [10.14, 10.07, 1.45], [1.26, 3.64, 8.07], [8.45, 0.29, 9.88], [2.91, 0.23, 8.26], [4.56, 8.03, 8.96], [5.2, 8.25, 1.39], [1.36, 3.1, 5.57]], "P": [[3.4, 3.47, 4.83], [1.57, 4.03, 0.07], [0.25, 9.62, 9.49], [3.2, 8.62, 0.38], [4.0, 9.18, 6.96], [5.11, 5.82, 9.51], [4.7, 2.31, 0.15], [7.54, 4.65, 5.82], [6.46, 9.39, 9.99], [1.28, 5.83, 7.58], [9.47, 8.06, 2.2], [8.7, 1.24, 5.26], [5.62, 2.05, 7.24], [8.31, 7.72, 6.29], [8.78, 6.05, 9.31], [8.63, 2.34, 8.93], [7.61, 4.59, 1.9], [0.35, 4.46, 3.86], [5.24, 6.78, 3.22], [1.5, 1.34, 7.06], [2.0, 7.55, 4.87], [8.32, 0.93, 1.99], [1.61, 0.92, 2.56], [4.91, 0.29, 3.43]]}}, "density": {"method": "The volume that VASP's r²SCAN gave after the learned potential's quench.", "known_error": "Against 31 measured amorphous metals it was 3% high on average, and its root-mean-square error in a change was 9%.", "g_per_cm3": 7.97}}